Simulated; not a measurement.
{"formula": "Ca4Pd3Ag", "space_group": "P4/mmm", "property": "relaxed structure and formation energy", "method": {"name": "r²SCAN", "program": "dft", "known_error": "On alloys and other crystals with few anions or none in our tests, it missed measured formation enthalpies by 0.05 eV per atom and volumes by 1.5% on average. Its competing phases and elements may have used any of our builds. Put on one zero, their energies agreed within 0.13 meV per atom in nine of ten, but about one magnetic run in fifty ended in another state."}, "notes": ["A learned potential took the relaxation's first steps, and DFT finished it. No distortion of lower symmetry was looked for, except any that an order of spins or orbitals brings, so the crystal may be unstable against one.", "The hull is built from a list of measured and predicted phases of these elements, in the same method. Most of those were relaxed by a learned potential and then loosely by DFT, which in a few left the potential's cell as it was.", "In our tests the cohesive energies of 22 transition metals missed by 0.4 eV per atom on average, and a compound carries its elements' errors in proportion.", "The states at the Fermi level are averaged over about 0.1 eV.", "A label such as Pd1 counts that element's sites, in the structure's order.", "The formation energy is relative to fcc Ca, fcc Pd (ferromagnetic in r²SCAN, unlike the real metal; the moments lower that metal by about 10 meV per Pd atom) and fcc Ag.", "Our list of phases has no other structure of this formula, so none was compared."], "structure": {"cell": {"a": 5.017, "c": 7.104}, "sites": [["Ca", "4i", 0, 0.5, 0.2414], ["Pd", "1a", 0, 0, 0], ["Pd", "1b", 0, 0, 0.5], ["Pd", "1c", 0.5, 0.5, 0], ["Ag", "1d", 0.5, 0.5, 0.5]], "relaxed_in": "r²SCAN", "before_relaxation": {"source": "a calculated one from the Alexandria database", "space_group": "P4/mmm", "cell": {"a": 5.056, "c": 7.155}, "sites": [["Ca", "4i", 0, 0.5, 0.2413], ["Pd", "1a", 0, 0, 0], ["Pd", "1b", 0, 0, 0.5], ["Pd", "1c", 0.5, 0.5, 0], ["Ag", "1d", 0.5, 0.5, 0.5]]}}, "values": {"formation_energy_eV_per_atom": -0.573, "energy_above_hull_meV_per_atom": 24, "cohesive_energy_eV_per_atom": 3.51, "band_gap_eV": 0.0, "states_at_fermi_level_per_eV_per_atom": 0.28, "unenhanced_sommerfeld_coefficient_mJ_per_K2_per_mol_of_atoms": 0.66, "density_g_per_cm3": 5.46, "volume_Å3_per_atom": 22.35, "magnetic_order": "none", "dimensions_of_bonding": 3, "is_polar": false, "nearest_neighbours_Å": {"Ca–Pd": 3.04, "Ca–Ag": 3.11}, "neighbours": {"Ca": "6 Pd (4 at 3.04 and 2 at 3.11 Å), 2 Ag at 3.11 Å and 5 Ca (1 at 3.43 and 4 at 3.55 Å)", "Pd1": "8 Ca at 3.04 Å and 6 Pd at 3.55 Å", "Pd2": "8 Ca at 3.11 Å, 4 Ag at 3.55 Å and 2 Pd at 3.55 Å", "Pd3": "8 Ca at 3.04 Å, 4 Pd at 3.55 Å and 2 Ag at 3.55 Å", "Ag": "8 Ca at 3.11 Å and 6 Pd at 3.55 Å"}, "lowest_mixture_of_other_formulas": [{"formula": "Ca3Pd2", "space_group": "R-3", "share_of_atoms": 0.417, "formation_energy_eV_per_atom": -0.621, "structure_is_from": "the Materials Project"}, {"formula": "Ca2Pd2Ag", "space_group": "Immm", "share_of_atoms": 0.417, "formation_energy_eV_per_atom": -0.609, "structure_is_from": "the Materials Project"}, {"formula": "Ca2PdAg", "space_group": "P2_1/m", "share_of_atoms": 0.167, "formation_energy_eV_per_atom": -0.508, "structure_is_from": "Alexandria"}], "energy_above_that_mixture_meV_per_atom": 24}, "notes_on_the_results": {"notes": ["The relaxed crystal is itself among the listed phases, one from Alexandria.", "No lower state came from starting with parallel spins."]}, "run_times": {"relaxation_and_ground_state": ["The learned potential PET-MAD, first guess at the structure, which DFT may not use (8 atoms): 13 s on 4 vCPUs (AMD EPYC).", "r²SCAN single point, 5 runs (8 atoms): from 10 s (245 k-points, light settings) to 17 s (490 k-points) on 4 vCPUs (AMD EPYC), summing to 68 s.", "r²SCAN relaxation (8 atoms, 216 k-points, 5 steps): 19 s on 4 vCPUs (AMD EPYC).", "r²SCAN relaxation (8 atoms, 490 k-points, 4 steps): 11 s on 16 vCPUs (AMD EPYC).", "r²SCAN single point with band energies (8 atoms, 256 k-points, bands at 144 k-points): 9 s on 16 vCPUs (AMD EPYC).", "Together these used 12 vCPU-minutes."]}}